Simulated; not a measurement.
{"formula": "Cs3Rb4NaI8", "space_group": "R-3m", "property": "orbital make-up of the electronic states", "method": {"name": "r²SCAN+rVV10, with Löwdin's projections of the states", "program": "our DFT code", "known_error": "In our tests on 61 crystals, our DFT code and VASP agreed within 0.05 eV on a centre and 1 point on a share nine times in ten, but another choice of orbitals often changes a share by 10 to 60% of itself, and typically moves a centre by 0.1 eV, or by 0.3 for an early metal's d and 0.7 for a metal's p."}, "notes": ["Our DFT code projects the states on free atoms' orbitals, made orthogonal by Löwdin's method, and our own script averages over energy, so counts and shares are approximate.", "A shell's centre is the mean energy of the middle 80% of its filled states, over all its element's atoms, and its marks are the means around their 10% and 90% points. Its count includes its share of the bonds, so a formally empty shell has one too.", "Energies are from the valence-band top, and states are counted down to −17 eV. A shell may have gaps between its marks, so its centre is a mean and needn't be a level. Weight in a distant band can pull a mark far out, and the centre too.", "The shares of the highest filled and the lowest empty state are means over any states that are degenerate with them. Those within 0.3 eV can differ, since a flatter band nearby can outweigh that state.", "The empty d shell of Cs isn't projected on, so the other atoms' shares take in part of that weight.", "These states are calculated without spin–orbit coupling, which would split Cs 5p, I 5p and Rb 4p.", "The remaining notes are on the crystal's structure and ground state.", "The gap of a halide in r²SCAN+rVV10 is typically 25 to 35% too narrow, by our tests.", "With spin–orbit coupling a gap in r²SCAN+rVV10 is usually too narrow, so it needn't be nearer the real one than the gap without."], "caution": "Some of these results are doubtful; see the notes after them.", "values": {"filled_shells": {"Cs 5p": {"electrons_per_atom": 6.0, "centre_eV": -6.8, "lower_mark_eV": -6.9, "upper_mark_eV": -6.7}, "Rb 4p": {"electrons_per_atom": 6.0, "centre_eV": -9.43, "lower_mark_eV": -10.0, "upper_mark_eV": -9.2}, "I 5p": {"electrons_per_atom": 5.7, "centre_eV": -0.44, "lower_mark_eV": -0.9, "upper_mark_eV": -0.2}}, "shares_within_0.3_eV_of_the_valence_band_top_percent": {"I 5p": 98, "the rest": 2}, "shares_within_0.3_eV_of_the_conduction_band_bottom_percent": {"I 5p": 2, "the rest": 98}, "shares_of_the_highest_filled_state_percent": {"I 5p": 99, "the rest": 1}, "shares_of_the_lowest_empty_state_percent": {"the rest": 100}}, "structure": {"cell": {"a": 10.42, "c": 25.47}, "sites": [["Cs", "9d", 0.5, 0, 0.5], ["Rb", "3a", 0, 0, 0], ["Rb", "9e", 0.5, 0, 0], ["Na", "3b", 0, 0, 0.5], ["I", "6c", 0, 0, 0.2553], ["I", "18h", 0.1552, 0.8448, 0.5824]], "relaxed_in": "r²SCAN+rVV10", "starting_structure": "a calculated one from the Alexandria database"}, "ground_state": {"method": "r²SCAN+rVV10", "program": "our DFT code", "energy_above_hull_meV_per_atom": 43, "magnetic_order": "none"}, "notes_on_the_results": {"notes": ["The highest energy at which Cs 5p holds most of the states is −6.68 eV, and the next band begins 5.35 eV above that. The highest energy at which Rb 4p holds most of the states is −9.13 eV, and the next band begins 2.25 eV above that.", "The rest of the states lies in shells that aren't named, such as most elements' outer s, or in no orbital, as between the atoms. At the conduction-band bottom it is so large that the named shells are a poor description. Most metals' empty p shells aren't projected on, so their neighbours' counts and shares take in part of that weight.", "The remaining notes are on the crystal's structure and ground state.", "The crystal's relaxation began in space group C2/m with 16 atoms in the primitive cell, and ended within 0.03 Å of the higher symmetry of space group R-3m."]}, "run_times": {"this_property": ["Our DFT code, r²SCAN+rVV10 single point with density of states (16 atoms, 3×3×3 k-mesh, 7×7×7 k-mesh for the density of states): 4.1 min on 16 vCPUs (Intel Xeon)."]}}